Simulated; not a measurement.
{"film": "amorphous In–Ga–Zn oxide (In:Ga:Zn = 2:3:1)", "defect": "an oxygen vacancy", "method": "Plane-wave PAW DFT in VASP 6.6.1, with the potentials In_d, Ga_d_GW, Zn, O and H, at 450 eV, in a periodic amorphous cell of about 72 metal atoms, made self-consistent at the one k-point (¼, ¼, ¼). Each run begins with a rough one in PBEsol, which in a charged cell gives a BRMIX warning, as it starts from neutral atoms. Every run is a single point at a structure that r²SCAN relaxed in our DFT code, in a cell that a learned potential had quenched. A defect's structure is a minimum from a search about one site. It needn't be the lowest there, nor its charge the stable one. The cell has one defect for about 100 O, and a uniform background cancels any charge. Its O are matched to the perfect film's by the least movement, which also names any vacant site, and a distance from the defect is from the nearest of that site and its H. r²SCAN and LAK are meta-GGAs, and HSE06 is a screened hybrid. A hyperfine coupling, as ESR or ENDOR sees it, is between the cell's one unpaired electron and a nucleus, with the atoms at rest, scalar relativity and no spin–orbit coupling. It has an isotropic (Fermi contact) part and a dipolar one, and its principal values include both. The core's polarisation is included for O, and left out for the metals. The nuclear g-factors are 5.586 for ¹H, −0.758 for ¹⁷O, 1.231 for ¹¹⁵In, 1.344 for ⁶⁹Ga and 0.350 for ⁶⁷Zn, from PySCF's table. An atom's spin is that within its own sphere, so the atoms' spins add up to less than one, and H's small sphere holds only about 37% of a neutral H atom's. The spread is the share of the atoms over which the spin lies, by the participation ratio of their spins' sizes. The pattern's standard deviation is that in field of all the ESR lines together, resolved splittings included, from the couplings of all the cell's In, Ga and H, taken as those isotopes, over all directions, at a g of 2 and in a much greater field. It isn't one line's width, and where one nucleus gives most of it, ESR may see separate lines. In, Ga and Zn count as bonded to O within 2.65, 2.35 and 2.5 Å, and to H within 2.45, 2.2 and 2.25, and H to O within 1.3.", "film's_making": "The film is modelled by 8 cubic, periodic and stoichiometric cells of 174 atoms, with no surface and no hydrogen of their own. A learned potential cooled each from a melt, at 10 K/ps from 1,900 to 700 K, at no pressure. r²SCAN relaxed the cells to zero pressure, though a cube keeps a shear stress of about 1 GPa, and aged them: it put a vacancy (neutral, and +2) or a proton at each O, or a hydride beside each metal atom, relaxed, undid that and relaxed again, and kept any form that was over 0.04 eV lower with no O–O or metal–metal bond. A wider search can still find lower ones. A sputtered or ALD film isn't made so, and its structure may differ.", "known_errors": "Such a form is almost never the stable one, and many sites have none. Of about 2,100, 99% lay over the mean of the two neighbouring charges in HSE06, and a neutral H atom by 1.7 to 3.2 eV. In eight small radicals in r²SCAN, each element's largest principal values were on average within 3% of those of PySCF with all electrons. In another, whose spin lies in a p orbital of O, r²SCAN's isotropic part there was 50% too large, and HSE06's 4%. At a Zn with spin in its d shell, the core's term that is left out can exceed the isotropic coupling. In six defects' cells in r²SCAN, four k-points moved the largest isotropic coupling by at most 3%, though in three the gap closed, so a larger cell, which wasn't tried, might not hold the electron so. LAK's and HSE06's values are at r²SCAN's structure, and would differ at their own. No second code has repeated a film.", "lab_check": "Against the largest principal values at ten nuclei, of interstitial Zn in ZnSe, H in CaF₂, muonium in MgO and the radicals ZnH, GaO and InO, HSE06's median miss was 5%, with eight within 30%, which passes our bars of 15% and three quarters. r²SCAN's was 5%, and LAK's 6%. But the only Ga and In among them, in GaO and InO, were 46 and 68% too small in HSE06, 30 and 44% in r²SCAN, and 10 and 12% in LAK. We found no measured coupling of a vacancy, or in a film.", "series": "Hyperfine couplings: oxygen vacancies in amorphous In–Ga–Zn oxide (In:Ga:Zn = 2:3:1)", "cell": {"name": "cell 4, site 146", "atoms_with_no_defect": "In24 Ga36 Zn12 O102", "side_Å": 13.04, "film's_density_g/cm³": 5.81}, "charge": "+1", "metals_about_the_vacant_site_in_the_perfect_film": "In2Ga2", "atoms_within_4_Å_of_the_defect_or_described_below,_by_their_numbers_in_this_cell,_xyz_in_Å": "the vacant site: 0.00 0.00 0.00; Ga 59: 1.48 0.11 -1.07; Ga 47: -1.89 0.59 -0.77; O 112: 2.05 0.08 0.75; In 17: 0.33 1.42 1.69; O 124: -1.71 1.17 1.13; In 23: -0.86 -2.11 0.91; O 87: -2.36 -1.24 -0.26; O 103: -1.26 -0.29 -2.41; O 78: -1.22 2.26 -1.38; O 144: 1.97 -1.53 -1.81; O 134: 0.45 0.01 3.24; O 142: 2.47 1.69 -1.41; Zn 65: 2.35 -1.52 1.83; O 91: 0.88 -2.80 1.68; O 160: 0.85 3.24 0.93; O 102: -2.04 -1.53 2.50; Ga 34: -1.28 -0.42 3.73; O 76: -0.40 -3.10 -2.45; In 11: 4.32 0.75 0.61", "electrons": "one more than O²⁻, OH⁻, H⁻ and H₂ need", "spin's_spread": {"r²SCAN": 0.042, "LAK": 0.04, "HSE06": 0.038}, "atom_with_the_most_spin_in_its_sphere": {"r²SCAN": "Ga 59", "LAK": "Ga 59", "HSE06": "Ga 59"}, "nuclei,_which_are_any_H_and_the_atoms_with_the_most_spin_or_contact_density": [{"nucleus": "⁶⁹Ga of atom 59", "neighbours": "O at 1.87, 1.89 and 1.91 Å; nearest metal Ga at 3.12 Å", "from_the_defect_Å": 1.83, "in_the_perfect_film": "O at 1.84, 1.86, 1.86 and 1.87 Å; nearest metal Ga at 3.02 Å", "moved_from_there_Å": 0.26, "spin_in_s,_p_and_d": {"r²SCAN": "0.115 0.087 0.004", "LAK": "0.120 0.088 0.002", "HSE06": "0.117 0.086 0.006"}, "isotropic_coupling_MHz": {"r²SCAN": 2271, "LAK": 2401, "HSE06": 2285}, "principal_values_MHz": {"r²SCAN": [2213, 2217, 2382], "LAK": [2338, 2341, 2524], "HSE06": [2226, 2230, 2399]}}, {"nucleus": "¹⁷O of atom 112", "neighbours_(and_how_many_O_each_metal_has)": "Ga at 1.91 Å (3 O), Zn at 1.95 Å (4 O), In at 2.37 Å (5 O), In at 2.38 Å (5 O)", "from_the_defect_Å": 2.19, "in_the_perfect_film": "Ga at 1.84 Å (4 O), Zn at 1.89 Å (4 O), In at 2.08 Å (5 O)", "moved_from_there_Å": 0.58, "spin_in_s,_p_and_d": {"r²SCAN": "0.011 0.069 0.000", "LAK": "0.011 0.074 0.000", "HSE06": "0.012 0.066 0.000"}, "isotropic_coupling_MHz": {"r²SCAN": -99, "LAK": -99, "HSE06": -106}, "principal_values_MHz": {"r²SCAN": [-85, -85, -126], "LAK": [-85, -86, -126], "HSE06": [-92, -92, -134]}}, {"nucleus": "¹⁷O of atom 144", "neighbours_(and_how_many_O_each_metal_has)": "Ga at 1.87 Å (3 O), Ga at 1.87 Å (4 O), Ga at 1.96 Å (4 O)", "from_the_defect_Å": 3.08, "in_the_perfect_film": "Ga at 1.86 Å (4 O), Ga at 1.89 Å (4 O), Ga at 1.94 Å (4 O)", "moved_from_there_Å": 0.05, "spin_in_s,_p_and_d": {"r²SCAN": "0.006 0.034 0.000", "LAK": "0.006 0.038 0.000", "HSE06": "0.007 0.033 0.000"}, "isotropic_coupling_MHz": {"r²SCAN": -56.5, "LAK": -58.1, "HSE06": -57.8}, "principal_values_MHz": {"r²SCAN": [-49.1, -49.4, -70.9], "LAK": [-50.6, -50.7, -72.9], "HSE06": [-50.2, -50.8, -72.3]}}, {"nucleus": "¹¹⁵In of atom 23", "neighbours": "O at 2.02, 2.06, 2.07 and 2.09 Å; nearest metal In at 3.19 Å", "from_the_defect_Å": 2.45, "in_the_perfect_film": "O at 2.08, 2.09, 2.10, 2.15 and 2.20 Å; nearest metal Ga at 3.13 Å", "moved_from_there_Å": 0.27, "spin_in_s,_p_and_d": {"r²SCAN": "0.006 0.008 0.004", "LAK": "0.004 0.007 0.004", "HSE06": "0.007 0.008 0.004"}, "isotropic_coupling_MHz": {"r²SCAN": 193, "LAK": 133, "HSE06": 185}, "principal_values_MHz": {"r²SCAN": [182, 184, 213], "LAK": [122, 124, 153], "HSE06": [173, 175, 207]}}, {"nucleus": "¹¹⁵In of atom 17", "neighbours": "O at 2.05, 2.09, 2.13, 2.34 and 2.38 Å; nearest metal Ga at 3.18 Å", "from_the_defect_Å": 2.23, "in_the_perfect_film": "O at 2.05, 2.09, 2.11, 2.23 and 2.36 Å; nearest metal Ga at 3.10 Å", "moved_from_there_Å": 0.33, "spin_in_s,_p_and_d": {"r²SCAN": "0.005 0.003 0.002", "LAK": "0.004 0.002 0.002", "HSE06": "0.006 0.004 0.002"}, "isotropic_coupling_MHz": {"r²SCAN": 159, "LAK": 111, "HSE06": 167}, "principal_values_MHz": {"r²SCAN": [151, 154, 171], "LAK": [103, 106, 123], "HSE06": [158, 160, 182]}}, {"nucleus": "¹¹⁵In of atom 11", "neighbours": "O at 2.06, 2.08, 2.18, 2.20 and 2.37 Å; nearest metal Zn at 3.25 Å", "from_the_defect_Å": 4.43, "in_the_perfect_film": "O at 2.05, 2.08, 2.14, 2.15 and 2.24 Å; nearest metal Ga at 3.29 Å", "moved_from_there_Å": 0.19, "spin_in_s,_p_and_d": {"r²SCAN": "0.004 0.003 0.001", "LAK": "0.004 0.002 0.001", "HSE06": "0.004 0.003 0.001"}, "isotropic_coupling_MHz": {"r²SCAN": 133, "LAK": 104, "HSE06": 119}, "principal_values_MHz": {"r²SCAN": [129, 130, 141], "LAK": [99, 100, 112], "HSE06": [115, 115, 127]}}], "ESR_pattern's_standard_deviation_mT": {"whole": {"r²SCAN": 96.2, "LAK": 98.7, "HSE06": 96.4}, "without_the_nucleus_that_adds_most": {"r²SCAN": 32.0, "LAK": 23.2, "HSE06": 30.8}}, "run_times": ["r²SCAN single point with spin, and hyperfine couplings, in VASP (173 atoms): 1,624 s on 16 vCPUs (Intel Xeon).", "LAK single point with spin, and hyperfine couplings, in VASP (173 atoms): 2,944 s on 16 vCPUs (AMD EPYC).", "HSE06 single point with spin, and hyperfine couplings, in VASP (173 atoms): 5,120 s on 32 vCPUs (AMD EPYC)."]}